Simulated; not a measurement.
{"formula": "NbW5Mo4", "space_group": "P4/mmm", "property": "optical response and colour of a metal", "method": {"name": "r²SCAN", "program": "dft", "known_error": "In our tests on 21 metals, its reflectance near 633 nm missed the measured one by 4 percentage points in the median, but by 19 to 28 in copper, TiN and AuAl₂, and in an earlier test by 38 in VN."}, "notes": ["The spectrum is that of independent particles, without local fields or spin–orbit coupling. The free electrons' damping isn't calculated, but taken as 0.1 eV. The transitions between bands are smeared by 0.1 eV, and their lifetimes, which would smooth peaks and dips, are left out.", "A reflectance is a flat surface's at normal incidence, and the colour is that of its mirror reflection in daylight. They and ε are means over polarisations. The film is free-standing and has that mean ε, and the sunlight is AM1.5G. The sphere is far smaller than the wavelength, and a value for a range is a mean over photon energy.", "The lowest plasmon is taken as the first energy at which ε₁ rises through zero with an ε₂ under 2, or under 5 if that zero is sharp. The strongest peak of energy loss can lie far higher. Over 8 eV ε₁ often grazes zero, so the plasmon can be many eV wide, and another zero could have counted. Its energy hasn't been tested against measurement."], "structure": {"cell": {"a": 3.171, "c": 15.888}, "sites": [["Nb", "1a", 0, 0, 0], ["W", "1d", 0.5, 0.5, 0.5], ["W", "2h", 0.5, 0.5, 0.104], ["W", "2h", 0.5, 0.5, 0.302], ["Mo", "2g", 0, 0, 0.2021], ["Mo", "2g", 0, 0, 0.4007]], "relaxed_in": "r²SCAN", "starting_structure": "a calculated one from the Alexandria database"}, "values": {"unscreened_plasma_energy_of_free_electrons_eV": 6.64, "least_unscreened_plasma_energy_over_polarisations_eV": 6.12, "polarisation_of_plasmon_and_onset": "across c", "lowest_plasmon_eV": 12.37, "interband_onset_eV": null, "reflectance_percent": {"450 nm": 55, "550 nm": 56, "633 nm": 59, "650 nm": 59}, "permittivity_at_633_nm": {"ε1": 0.02, "ε2": 29}, "interband_ε2": {"0.5 eV": 60, "0.75 eV": 31, "1 eV": 28, "1.25 eV": 27, "1.5 eV": 29, "2 eV": 27, "3 eV": 23, "5 eV": 26}, "colour_CIELAB": {"L*": 80, "a*": 1, "b*": 2, "C*": 2}, "sunlight_absorbed_by_an_opaque_piece_percent": 36, "daylight_through_a_10_nm_film_percent": 17, "width_of_hyperbolic_range_eV": 0.0, "absorption_of_a_small_sphere_in_water_um2_per_um3": {"400 to 700 nm": 10, "700 to 1350 nm": 4.4}, "mean_interband_ε2_from_800_to_2500_nm": 32}, "ground_state": {"method": "r²SCAN", "program": "dft", "energy_above_hull_meV_per_atom": 25, "magnetic_order": "none"}, "notes_on_the_results": {"notes": ["The free electrons' plasma energy is 6.64 eV (6.9 across c and 6.1 along c). The plasmon is given for light polarised across c, where the crystal conducts best. That polarisation's ε₁ first rises through zero at 1.53 eV, but with an ε₂ of 29 that is too damped to count as a plasmon. The lowest zero that is sharp, or has little loss, is the plasmon at 12.37 eV.", "Up to 8 eV, the mean ε₂ of the transitions between bands has a local peak of 26 at 5.0 eV. For light polarised across c, the ε₂ of the transitions between bands is already over 1 at 0.3 eV, the lowest energy that is looked at, so no onset is given. A clear window, in which it stays under 1 just above the plasmon, is looked for only where the plasmon lies under 5 eV.", "At 633 nm, by axis, ε is 0.51 + 29i across c and −0.96 + 28i along c.", "The absorption of a small sphere of it in water has no strong, clear peak between 0.5 and 5 eV, but rises to 21 μm² per μm³ by 5 eV. The sphere's plasmon needs ε₁ near −3.5 and a small ε₂.", "From 1.53 eV to 2.18 eV, ε₁ is negative for one polarisation and positive for another, and that is the widest of several such stretches. But to count as hyperbolic it has to be larger in size than ε₂ in both, and no such range is 0.05 eV wide. Within that stretch it comes nearest at 1.80 eV, where ε is 1.6 + 30i across c and −1.9 + 29i along c."]}, "run_times": {"this_property": ["r²SCAN single point with independent-particle optics (10 atoms, 392 k-points, 173 bands, k·p interpolation between the k-points): 2.9 min on 4 vCPUs (AMD EPYC)."]}}